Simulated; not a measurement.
{"title": "F* + H* → HF(g), at an adatom and the nearest rest atom (Si–F and Si–H) on Si(111)-2×2 with adatoms", "sort": "recombinative desorption", "process": "epitaxy on Si from the vapour, or its doping, pretreatment or contamination", "equation": "F* + H* → HF(g)", "surface": "Si(111)-2×2 with adatoms: one adatom over a second-layer atom (the T4 site) and one rest atom in each 2×2 unit, as a model of the clean face's larger reconstruction. It is clean but for the reacting site. The site is an adatom and the nearest rest atom (Si and Si), of which the first bears F and the second H. In the equation, * marks a group on the surface.", "series": [{"series": "recombinative desorption, as the reaction changes (crystal: Si; face: (111)-2×2 with adatoms; cover of the other sites: none; site: an adatom and the nearest rest atom)", "what_changes": "the reaction", "here": "F* + H* → HF(g), at an adatom and the nearest rest atom (Si–F and Si–H)"}, {"series": "recombinative desorption, as the face changes (reaction: F* + H* → HF(g); crystal: Si; cover of the other sites: none)", "what_changes": "the face", "here": "(111)-2×2 with adatoms, at an adatom and the nearest rest atom (Si–F and Si–H)"}, {"series": "recombinative desorption, as the crystal changes (reaction: F* + H* → HF(g); face: (111)-2×2 with adatoms; cover of the other sites: none; site: an adatom and the nearest rest atom)", "what_changes": "the crystal", "here": "Si, at an adatom and the nearest rest atom (Si–F and Si–H)"}, {"series": "recombinative desorption, as the site's atoms change (reaction: F* + H* → HF(g); crystal: Si; face: (111)-2×2 with adatoms; cover of the other sites: none; site: an adatom and the nearest rest atom)", "what_changes": "the site's atoms", "here": "at an adatom and the nearest rest atom (Si–F and Si–H)"}], "method": {"slab": "The slab has 8 atomic layers, and was built at the bulk's r²SCAN+rVV10 lattice constants. Its lowest two layers are held, as is the underside's ending of H. The top's reconstruction and cover were chosen, and weren't tested against others. For this record DFT relaxed all but the 36 held atoms of the slab's 113 (Si₉₉H₁₃F), in a periodic cell of 13.31 by 13.31 Å at 60° (1.54 nm²) that is 27.5 Å high.", "dft": "Plane-wave PAW DFT in our DFT code, with a cutoff of 570 eV (around which the plane waves fade out), a 2×2 mesh of k-points shifted from Γ by 0.5 and 0.5 of a step, Gaussian smearing of 0.02 eV and a dipole correction. Each gas is one molecule in a box, at the same cutoff. Structures were converged on r²SCAN+rVV10's own forces, to 0.03 eV/Å unless a doubt says otherwise, by our optimiser, in which a learned potential only chooses the next point. Each energy is then a single point with a search for lower electronic states, magnetic ones included. The values in HSE06-D3(BJ), rev-vdW-DF2 and RPBE are such single points on r²SCAN+rVV10's structures, and not those methods' own minima or saddles. RPBE has no dispersion term, so can put a state that dispersion binds, as it does a large adsorbed molecule, far too high.", "search": "Paths were searched with the potential PET-MAD (PET-MAD-S 1.6, learned from r²SCAN without spin), with D3(BJ) added. From 2 choices of reacting atoms it relaxed 95 poses with the bonds half made, tried to climb from 2 of them to saddles, and drove the bonds from 10 other starts, and found 12 paths, repeats included. One of the lowest paths was then tried in DFT. Each saddle has a negative curvature in DFT, and was followed down on both sides. A lower path, or another reaction altogether, may exist.", "zero_point_terms": "They are harmonic, from the vibrations of 13 atoms at and around the reacting bonds, with all the others held. Each is for r²SCAN+rVV10's own states, and needn't suit a method whose value is between others."}, "known_errors": ["This sort of step missed our check against measurements. Against 6 measured barriers to the desorption of H₂ from Si, Ge and diamond, and of HCl and HBr from Ge, with zero-point terms added and the lowest of our mechanisms for each, r²SCAN+rVV10 was off by 0.33 eV on average (15% of their mean size), and too high in 4. On the same structures the error was 0.34 eV (15%) in HSE06-D3(BJ), 0.43 eV (19%) in rev-vdW-DF2, 0.49 eV (21%) in RPBE. Of 8 differences over 0.3 eV between those cases, r²SCAN+rVV10 had the right sign in 8, and was off by 0.63 eV (39%) on average. Most of the references rest on desorption peaks with an assumed prefactor, and are uncertain by about 15%. The largest misses, on diamond, are each for one mechanism. ", "In 94 random steps of this kind, a second search with two to four times the tries found a path more than 0.1 eV lower, or one with no barrier, in 6, where barriers averaged 1.0 eV. Six slower ones hadn't ended, and neither search can find a mechanism that wasn't among its routes.", "On our structures, mostly of non-metals, VASP's single points repeated 133 of r²SCAN+rVV10's barriers to 0.008 eV on average (1% of their mean size), and 159 reaction energies to 0.012 eV (1%). A finer k-mesh moved such values by under 0.01 eV on average (under 1%), and by 0.17 eV at most.", "Energies are electronic ones, extrapolated to no smearing, with no zero-point, thermal or entropy terms and no spin–orbit coupling. They hold for this slab and coverage, and the slab's size wasn't varied for this case."], "reacting_bonds": {"site_and_mechanism": "the two groups join and leave", "bonds_to_form": ["F112–H113"], "bonds_to_break": ["Si3–H113"], "bonds_free_to_break_or_stay": ["Si110–F112", "Si110–Si4"]}, "outcome": "One saddle was found on the path. The path's largest rise is from the surface before the step to the products apart.", "values": [{"quantity": "barrier", "definition": "The energy of the saddle less that of the surface before the step.", "eV": {"r²SCAN+rVV10": 2.84, "HSE06-D3(BJ)": 2.87, "rev-vdW-DF2": 2.53, "RPBE": 2.64}, "agreement": "The slab's 3 methods with dispersion span 0.34 eV, or 12% of r²SCAN+rVV10's value.", "zero_point_term_to_add_eV": {"r²SCAN+rVV10": -0.12}}, {"quantity": "reverse barrier", "definition": "The energy of the saddle less that of the path's end.", "eV": {"r²SCAN+rVV10": 0.27, "HSE06-D3(BJ)": 0.37, "rev-vdW-DF2": 0.23, "RPBE": 0.37}, "agreement": "The slab's 3 methods with dispersion span 0.14 eV, or 52% of r²SCAN+rVV10's value.", "zero_point_term_to_add_eV": {"r²SCAN+rVV10": -0.11}}, {"quantity": "largest rise", "definition": "Each method's own largest rise from one state to a later one, between the reactants and the products, among the states that it calculated. In r²SCAN+rVV10 it's from the surface before the step to the products apart.", "eV": {"r²SCAN+rVV10": 2.97, "HSE06-D3(BJ)": 2.89, "rev-vdW-DF2": 2.67, "RPBE": 2.64}, "agreement": "The slab's 3 methods with dispersion span 0.30 eV, or 10% of r²SCAN+rVV10's value.", "zero_point_term_to_add_eV": {"r²SCAN+rVV10": -0.05}}, {"quantity": "reaction energy", "definition": "The energy of the products apart less that of the surface before the step. It's negative where the step releases energy. The surface after is the lowest of 2 relaxed forms.", "eV": {"r²SCAN+rVV10": 2.97, "HSE06-D3(BJ)": 2.89, "rev-vdW-DF2": 2.67, "RPBE": 2.48}, "agreement": "The slab's 3 methods with dispersion agree on the sign, and span 0.30 eV, or 10% of r²SCAN+rVV10's value. RPBE, without dispersion, has the same sign as r²SCAN+rVV10.", "zero_point_term_to_add_eV": {"r²SCAN+rVV10": -0.05}}, {"quantity": "reaction energy before anything leaves", "definition": "The energy of the path's end less that of the surface before the step.", "eV": {"r²SCAN+rVV10": 2.57, "HSE06-D3(BJ)": 2.5, "rev-vdW-DF2": 2.3, "RPBE": 2.27}, "agreement": "The slab's 3 methods with dispersion agree on the sign, and span 0.27 eV, or 11% of r²SCAN+rVV10's value. RPBE, without dispersion, has the same sign as r²SCAN+rVV10.", "zero_point_term_to_add_eV": {"r²SCAN+rVV10": -0.01}}, {"quantity": "desorption energy of what leaves", "definition": "The energy of the products apart less that of the path's end. It includes the surface's relaxation afterwards, and no barrier to it was searched for.", "eV": {"r²SCAN+rVV10": 0.4, "HSE06-D3(BJ)": 0.39, "rev-vdW-DF2": 0.37, "RPBE": 0.22}, "agreement": "The slab's 3 methods with dispersion agree on the sign, and span 0.03 eV, or 8% of r²SCAN+rVV10's value. RPBE, without dispersion, has the same sign as r²SCAN+rVV10.", "zero_point_term_to_add_eV": {"r²SCAN+rVV10": -0.04}}], "rate_constants": {"about": "log₁₀ of rates in s⁻¹ over one saddle at one site, by harmonic transition-state theory. Each takes its method's energies, and r²SCAN+rVV10's quantum vibrations of the atoms that the zero-point terms cover, with those under 50 cm⁻¹ raised to that. The spread is that of the methods with dispersion. It isn't the whole error, since tunnelling, other paths, anharmonic motion and the other atoms' entropy are left out. None is given where a barrier is too low for the theory, or from a molecule that the method binds by under 3kT. They haven't been checked against measurements, and aren't rates of growth or etching.", "tables": [{"of": "From the surface before the step over the saddle. The products lie above this saddle, so the whole step can be far slower.", "rates": [{"celsius": 400, "log10_per_second": {"r²SCAN+rVV10": -7.2, "HSE06-D3(BJ)": -7.4, "rev-vdW-DF2": -4.9, "RPBE": -5.7}, "spread_in_decades": 2.5}, {"celsius": 600, "log10_per_second": {"r²SCAN+rVV10": -2.5, "HSE06-D3(BJ)": -2.6, "rev-vdW-DF2": -0.7, "RPBE": -1.3}, "spread_in_decades": 1.9}, {"celsius": 800, "log10_per_second": {"r²SCAN+rVV10": 0.5, "HSE06-D3(BJ)": 0.4, "rev-vdW-DF2": 2.0, "RPBE": 1.5}, "spread_in_decades": 1.6}, {"celsius": 1000, "log10_per_second": {"r²SCAN+rVV10": 2.6, "HSE06-D3(BJ)": 2.5, "rev-vdW-DF2": 3.8, "RPBE": 3.4}, "spread_in_decades": 1.3}]}, {"of": "Backwards from the path's end over the saddle. The molecule can desorb instead, so this doesn't rank gases by how readily they react.", "rates": [{"celsius": 400, "log10_per_second": {"r²SCAN+rVV10": 10.4, "HSE06-D3(BJ)": 9.7, "rev-vdW-DF2": 10.7, "RPBE": null}, "spread_in_decades": 1.0}, {"celsius": 600, "log10_per_second": {"r²SCAN+rVV10": 10.7, "HSE06-D3(BJ)": 10.2, "rev-vdW-DF2": 10.9, "RPBE": null}, "spread_in_decades": 0.7}, {"celsius": 800, "log10_per_second": {"r²SCAN+rVV10": 10.9, "HSE06-D3(BJ)": 10.5, "rev-vdW-DF2": 11.1, "RPBE": null}, "spread_in_decades": 0.6}, {"celsius": 1000, "log10_per_second": {"r²SCAN+rVV10": 11.0, "HSE06-D3(BJ)": 10.7, "rev-vdW-DF2": null, "RPBE": null}}]}]}, "notes": ["HSE06-D3(BJ)'s values are less sure, since the program warned of the saddle (dispersion reference change)."], "states": {"about": "All of these are r²SCAN+rVV10's, unless a key names another method. An atom's number is its place in the cell, and a bonded neighbour is any atom within about 1.3 times the sum of the covalent radii, which at a saddle can be a mere contact. Energies count from the surface before the step, with any arriving gas far away. An imaginary wavenumber is from DFT's curvature along a direction that the optimiser's model gave, so its size is a lower limit. Stiff vibrations are the harmonic ones above 1300 cm⁻¹, of the atoms around the reacting bonds alone. Bader's charges are left out where their basins were doubtful, and on a slab with covalent bonds between like atoms, where their signs can mislead. Löwdin's are on another scale, and are too positive by the electrons that their orbitals miss, as their mean shows. A slab's gap and edges are those of the whole thin slab at its k-points, surface states and underside included, so they aren't the material's own. Those points omit Γ, so they can overstate even the slab's gap, and serve only to compare states. Where a molecule has no bound empty level, its LUMO is a state of its box. The dipole is the whole cell's, and is positive where its positive end is on top.", "in_order": [{"state": "the surface before the step", "is": "a minimum", "energy_eV": 0.0, "lengths_Å": {"F112–H113": 4.65, "Si3–H113": 1.49, "Si110–F112": 1.6, "Si110–Si4": 2.45}, "stiff_vibrations_per_cm": [2155], "bonded_neighbours_Å": {"Si3": "H113 1.49, Si15 2.34, Si14 2.34, Si17 2.34", "Si4": "Si16 2.37, Si13 2.41, Si18 2.41, Si110 2.45", "Si110": "F112 1.60, Si2 2.45, Si4 2.45, Si6 2.45, Si16 2.62", "F112": "Si110 1.60", "H113": "Si3 1.49"}, "loewdin_charges_e": {"Si3": 0.16, "Si4": 0.0, "Si110": 0.73, "F112": -0.46, "H113": -0.04, "mean of all atoms": 0.04}, "gap_eV": {"r²SCAN+rVV10": 0.72, "HSE06-D3(BJ)": 1.03}, "band_edges_from_the_vacuum_eV": {"r²SCAN+rVV10": {"highest_filled": -5.2, "lowest_empty": -4.48}, "HSE06-D3(BJ)": {"highest_filled": -5.34, "lowest_empty": -4.31}}, "dipole_e_Å": -0.3}, {"state": "the path's start", "is": "a minimum", "energy_eV": 0.0, "lengths_Å": {"F112–H113": 4.65, "Si3–H113": 1.49, "Si110–F112": 1.6, "Si110–Si4": 2.45}}, {"state": "the saddle", "is": "a saddle", "energy_eV": 2.84, "lengths_Å": {"F112–H113": 1.13, "Si3–H113": 1.89, "Si110–F112": 2.12, "Si110–Si4": 2.75}, "angles_deg": {"Si3–H113–F112": 158, "Si110–F112–H113": 119}, "imaginary_wavenumber_per_cm": 591, "bonded_neighbours_Å": {"Si3": "H113 1.89, Si17 2.34, Si14 2.34, Si15 2.36", "Si4": "Si16 2.35, Si13 2.41, Si18 2.41, Si110 2.75", "Si110": "F112 2.12, Si2 2.42, Si6 2.42, Si16 2.51, Si4 2.75", "F112": "H113 1.13, Si110 2.12", "H113": "F112 1.13, Si3 1.89"}, "loewdin_charges_e": {"Si3": -0.15, "Si4": 0.03, "Si110": 0.36, "F112": -0.43, "H113": 0.29, "mean of all atoms": 0.04}, "gap_eV": {"r²SCAN+rVV10": 0.76, "HSE06-D3(BJ)": 1.08}, "dipole_e_Å": -0.29}, {"state": "the path's end", "is": "a minimum", "energy_eV": 2.57, "lengths_Å": {"F112–H113": 0.95, "Si3–H113": 2.26, "Si110–F112": 3.14, "Si110–Si4": 2.49}, "stiff_vibrations_per_cm": [3307], "bonded_neighbours_Å": {"Si3": "Si15 2.35, Si17 2.35, Si14 2.35", "Si4": "Si16 2.39, Si13 2.40, Si18 2.40, Si110 2.49", "Si110": "Si16 2.42, Si2 2.45, Si6 2.46, Si4 2.49", "F112": "H113 0.95", "H113": "F112 0.95"}, "loewdin_charges_e": {"Si3": -0.21, "Si4": 0.07, "Si110": 0.22, "F112": -0.47, "H113": 0.43, "mean of all atoms": 0.04}, "gap_eV": {"r²SCAN+rVV10": 0.8, "HSE06-D3(BJ)": 1.12}, "dipole_e_Å": -0.47}, {"state": "the surface after the step", "is": "a minimum", "lengths_Å": {"Si110–Si4": 2.47}, "bonded_neighbours_Å": {"Si3": "Si14 2.35, Si17 2.35, Si15 2.35", "Si4": "Si16 2.39, Si13 2.40, Si18 2.40, Si110 2.47", "Si110": "Si16 2.40, Si2 2.47, Si4 2.47, Si6 2.47"}, "loewdin_charges_e": {"Si3": -0.18, "Si4": 0.07, "Si110": 0.15, "mean of all atoms": 0.04}, "gap_eV": {"r²SCAN+rVV10": 0.79, "HSE06-D3(BJ)": 1.11}, "band_edges_from_the_vacuum_eV": {"r²SCAN+rVV10": {"highest_filled": -5.12, "lowest_empty": -4.32}, "HSE06-D3(BJ)": {"highest_filled": -5.24, "lowest_empty": -4.13}}, "dipole_e_Å": -0.23}, {"state": "the leaving gas", "is": "a molecule of HF", "lengths_Å": {"F112–H113": 0.92}, "stiff_vibrations_per_cm": [4093], "bonded_neighbours_Å": {"F112": "H113 0.92", "H113": "F112 0.92"}, "loewdin_charges_e": {"F112": -0.46, "H113": 0.53, "mean of all atoms": 0.04}, "homo_lumo_gap_eV": {"r²SCAN+rVV10": 9.74, "HSE06-D3(BJ)": 10.74}}]}, "structures": {"about": "Positions in Å of the reacting groups and the atoms that hold them, with the vacuum along +z. The slab is periodic in its plane, so two bonded atoms may be printed a cell apart. The minima and saddles are r²SCAN+rVV10's.", "the path's start": "Si2 9.00 0.16 17.66; Si3 5.55 1.92 17.77; Si4 12.01 1.92 17.65; Si6 9.00 3.69 17.66; Si13 13.20 -0.10 17.08; Si14 6.68 0.02 17.03; Si15 3.34 1.92 17.01; Si16 9.99 1.92 16.42; Si17 6.68 3.83 17.03; Si18 13.20 3.94 17.08; Si110 9.99 1.92 19.04; F112 9.97 1.93 20.64; H113 5.53 1.92 19.26", "the saddle": "Si2 8.92 0.09 17.54; Si3 5.63 1.92 18.01; Si4 12.03 1.92 17.67; Si6 8.92 3.76 17.54; Si13 13.22 -0.10 17.09; Si14 6.61 0.07 16.97; Si15 3.44 1.92 17.11; Si16 10.01 1.93 16.47; Si17 6.60 3.78 16.97; Si18 13.22 3.94 17.10; Si110 9.60 1.92 18.95; F112 7.79 1.92 20.05; H113 6.80 1.92 19.49", "the path's end": "Si2 8.93 0.10 17.58; Si3 5.54 1.92 18.10; Si4 12.08 1.92 17.58; Si6 8.93 3.75 17.58; Si13 13.23 -0.12 17.06; Si14 6.59 0.11 17.04; Si15 3.44 1.93 17.06; Si16 9.98 1.93 16.45; Si17 6.59 3.74 17.04; Si18 13.23 3.97 17.06; Si110 9.96 1.92 18.87; F112 7.39 1.96 20.68; H113 6.67 1.95 20.06"}, "run_times": ["relaxations with the learned potential PET-MAD and D3(BJ) (113 atoms): 41 s on 8 vCPUs (AMD EPYC).", "search for the step's paths with the learned potential PET-MAD and D3(BJ) (113 atoms): 860 s on 16 vCPUs (AMD EPYC).", "r²SCAN+rVV10 relaxation in our DFT code, with the learned potential PET-MAD choosing the steps, 3 runs (111 to 113 atoms): 97 to 242 s each on 16 vCPUs (AMD EPYC, Intel Xeon).", "r²SCAN+rVV10 single point in our DFT code, with a search for lower electronic states, 7 runs (111 to 113 atoms): 180 to 1,640 s each on 16 vCPUs (AMD EPYC, AMD EPYC 9755, Intel Xeon).", "r²SCAN+rVV10 search for saddles and their ends in our DFT code, with the learned potential PET-MAD choosing the steps (113 atoms): 1,695 s on 16 vCPUs (Intel Xeon).", "r²SCAN+rVV10 relaxation of a molecule in our DFT code, with the learned potential PET-MAD choosing the steps (2 atoms): 23 s on 8 vCPUs (Intel Xeon).", "r²SCAN+rVV10 single point of a molecule in our DFT code, with a search for lower electronic states (2 atoms): 30 s on 8 vCPUs (Intel Xeon).", "rev-vdW-DF2 single point of a molecule in our DFT code, with a search for lower electronic states (2 atoms): 11 s on 8 vCPUs (AMD EPYC).", "RPBE single point of a molecule in our DFT code, with a search for lower electronic states (2 atoms): 9 s on 8 vCPUs (AMD EPYC 9755).", "HSE06-D3(BJ) single point of a molecule in our DFT code, with a search for lower electronic states (2 atoms): 18 s on 8 vCPUs (AMD EPYC 9755).", "rev-vdW-DF2 single point in our DFT code, with a search for lower electronic states (113 atoms): 167 s on 16 vCPUs (Intel Xeon).", "RPBE single point in our DFT code, with a search for lower electronic states (113 atoms): 169 s on 16 vCPUs (AMD EPYC 9755).", "HSE06-D3(BJ) single point in our DFT code, with a search for lower electronic states (113 atoms): 20 s on one H100.", "rev-vdW-DF2 single points on 3 structures in our DFT code, with a search for lower electronic states (113 atoms): 438 s on 16 vCPUs (Intel Xeon).", "RPBE single points on 3 structures in our DFT code, with a search for lower electronic states (113 atoms): 902 s on 16 vCPUs (Intel Xeon).", "HSE06-D3(BJ) single points on 3 structures in our DFT code, with a search for lower electronic states (113 atoms): 60 s on one H100.", "r²SCAN+rVV10 force constants by finite differences in our DFT code, 4 runs (111 to 113 atoms): 833 to 2,831 s each on 16 vCPUs (AMD EPYC, AMD EPYC 9755, Intel Xeon).", "r²SCAN+rVV10 force constants by finite differences in our DFT code (2 atoms): 27 s on 8 vCPUs (AMD EPYC)."]}